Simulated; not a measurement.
{"formula": "La2Mo3O12", "space_group": "C2/c", "property": "relaxed structure and formation energy", "method": {"name": "r²SCAN", "program": "dft", "known_error": "On oxides and halides in our tests, it missed measured formation enthalpies by 0.07 eV per atom and volumes by 1% on average. Its competing phases and elements may have used any of our builds. Put on one zero, their energies agreed within 0.13 meV per atom in nine of ten, but about one magnetic run in fifty ended in another state."}, "notes": ["A learned potential took the relaxation's first steps, and DFT finished it. No distortion of lower symmetry was looked for, except any that an order of spins or orbitals brings, so the crystal may be unstable against one.", "The hull is built from a list of measured and predicted phases of these elements, in the same method. Most of those were relaxed by a learned potential and then loosely by DFT, which in a few left the potential's cell as it was.", "In our tests the cohesive energies of 22 transition metals missed by 0.4 eV per atom on average, and a compound carries its elements' errors in proportion.", "A label such as Mo1 counts that element's sites, in the structure's order.", "The formation energy is relative to double hcp La, bcc Mo and O₂ molecules.", "The relaxed crystal is itself among the listed phases, one from the Materials Project.", "In a wide-gap oxide of Ti, V, Nb, Ta, Mo or W, the gap in r²SCAN is typically 0 to 15% below the measured edge of absorption, by our tests."], "structure": {"cell": {"a": 7.594, "b": 11.909, "c": 12.035, "beta": 108.26}, "sites": [["La", "8f", 0.1706, 0.1236, 0.0908], ["Mo", "4e", 0, 0.8751, 0.25], ["Mo", "8f", 0.1656, 0.3708, 0.5746], ["O", "8f", 0.0169, 0.447, 0.9007], ["O", "8f", 0.0621, 0.2748, 0.4616], ["O", "8f", 0.1203, 0.2036, 0.8797], ["O", "8f", 0.157, 0.0442, 0.4576], ["O", "8f", 0.1622, 0.0385, 0.7168], ["O", "8f", 0.232, 0.1978, 0.291]], "relaxed_in": "r²SCAN", "before_relaxation": {"source": "a calculated one from the Materials Project", "space_group": "C2/c", "cell": {"a": 7.589, "b": 11.844, "c": 12.018, "beta": 108.28}, "sites": [["La", "8f", 0.1701, 0.1237, 0.091], ["Mo", "4e", 0, 0.8745, 0.25], ["Mo", "8f", 0.1638, 0.3728, 0.5745], ["O", "8f", 0.0185, 0.4496, 0.9003], ["O", "8f", 0.0607, 0.2767, 0.4614], ["O", "8f", 0.12, 0.2045, 0.8801], ["O", "8f", 0.1558, 0.0435, 0.4568], ["O", "8f", 0.1626, 0.0387, 0.7175], ["O", "8f", 0.2346, 0.1975, 0.2918]]}}, "values": {"formation_energy_eV_per_atom": -2.736, "energy_above_hull_meV_per_atom": 0, "cohesive_energy_eV_per_atom": 6.2, "band_gap_eV": 4.03, "gap_is_direct": true, "least_direct_gap_eV": 4.03, "density_g_per_cm3": 4.87, "volume_Å3_per_atom": 15.2, "magnetic_order": "none", "dimensions_of_bonding": 3, "is_polar": false, "nearest_neighbours_Å": {"Mo–O": 1.74, "La–O": 2.46}, "neighbours": {"La": "8 O at 2.46 to 2.63 Å [LaO₈ triangular dodecahedron]", "Mo1 and Mo2": "4 O at 1.74 to 1.82 Å [MoO₄ tetrahedron, angles 103 to 117°]", "O1, O2, O5 and O6": "1 Mo at 1.74 to 1.76 Å and 1 La at 2.46 to 2.49 Å", "O3 and O4": "1 Mo at 1.80 to 1.82 Å and 2 La at 2.54 to 2.63 Å"}, "shortest_distances_of_other_pairs_Å": {"La–Mo": 3.78, "Mo–Mo": 3.82}, "lowest_mixture_of_other_formulas": [{"formula": "La6Mo8O33", "space_group": "P2_1", "share_of_atoms": 0.691, "formation_energy_eV_per_atom": -2.785}, {"formula": "La2Mo4O15", "space_group": "P2_1/c", "share_of_atoms": 0.309, "formation_energy_eV_per_atom": -2.607}], "energy_above_that_mixture_meV_per_atom": -7}, "measured": ["Measured: band gap 3.6 eV (crystalline La2Mo3O12 with isolated MoO4 tetrahedra, powder, diffuse reflectance).", "Measured: density 4.77 g/cm³ (given as specific gravity).", "Measured: formation enthalpy -4324 kJ/mol (monoclinic).", "Measured: volume 15.21 Å³/atom (diffraction)."], "notes_on_the_results": {"notes": ["Through its 8 O, La shares edges with 2 La, and corners with 8 Mo. Through its 4 O, Mo1 shares corners with 6 La. Through its 4 O, Mo2 shares corners with 5 La.", "Another structure of this formula, in space group C2/c too, lies 1 meV per atom below the crystal, which counts as a tie, and has nearly the same volume.", "No moments survive from a start with parallel spins.", "The band gap is direct, at Γ. The conduction bands are as low at the zone-boundary point k = (0, 1, 0), to within 0.01 eV. Here k is in the reciprocal axes of the conventional cell."]}, "run_times": {"relaxation_and_ground_state": ["The learned potential PET-MAD, first guess at the structure, which DFT may not use (34 atoms): 15 s on 4 vCPUs (AMD EPYC).", "r²SCAN single point, 2 runs (34 atoms): 13 s (18 k-points, spin-polarised) and 15 s (75 k-points) on 16 vCPUs (AMD EPYC).", "r²SCAN relaxation (34 atoms, 18 k-points, 6 steps): 14 s on 16 vCPUs (AMD EPYC).", "r²SCAN single point with band energies, 2 runs (34 atoms, 18 k-points): 13 s (bands at 20 k-points) and 23 s (bands at 35 k-points) on 16 vCPUs (AMD EPYC).", "Together these used 22 vCPU-minutes."]}}